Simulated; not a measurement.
{"formula": "Ga2AsP", "space_group": "R3m", "property": "point defect", "of": {"defect": "P on As's site"}, "method": {"name": "HSE06 supercell at one k-point, with the atoms held where r²SCAN left them after a search in PBEsol, and corrected for its size", "program": "VASP 6.6.1, with our DFT code for the band gap and the permittivities, and pydefect 0.10.1 for the correction", "known_error": "This sort of defect wasn't checked systematically, but donors' levels deeper than 0.1 eV were 0.3 eV from measured ones on average, and anion vacancies' 0.5 eV."}, "notes": ["Charges from +2 to −2 were calculated, in a supercell of 48 atoms whose images lie 10.4 Å apart. There, at one mean-value k-point, away from Γ, VASP relaxed 14 defect structures with PBEsol, and then, with r²SCAN, the best at each charge that the defect held. A relaxation stops, often at its first step in the second functional, once it is predicted to gain under 4 meV more in the first or 8 meV in the second, and that gain is counted. One that runs out of steps may have up to 50 meV left. The size correction (after Kumagai and Oba) uses a static permittivity of 12.3 to 12.4 by axis.", "VASP then ran HSE06 on one of the defect's structures and on the perfect cell, with the atoms held. Those are the states that were stable in r²SCAN or might become so, and the hybrid hasn't tested any other charge. The valence-band top is the perfect cell's highest level, moved by r²SCAN's step from its k-point to the true top, and the gap of 1.9 eV is HSE06's by our DFT code.", "An electron that might trap itself beside it wasn't sought. Only the nearest neighbours are listed, so longer bonds may be left out.", "The remaining notes are on the crystal's structure and ground state.", "The gap in r²SCAN is typically 20 to 30% too narrow, by our tests."], "caution": "The crystal's structure or ground state is in some doubt; see the notes after the results.", "structure": {"cell": {"a": 3.93, "c": 19.261}, "sites": [["Ga", "3a", 0, 0, 0], ["Ga", "3a", 0, 0, 0.4952], ["As", "3a", 0, 0, 0.6224], ["P", "3a", 0, 0, 0.1226]], "relaxed_in": "r²SCAN", "starting_structure": "a calculated one from the Materials Project"}, "values": {"host_band_gap_eV": 1.85, "stable_charges": [0], "transition_levels": []}, "ground_state": {"method": "r²SCAN", "program": "our DFT code", "energy_above_hull_meV_per_atom": 10, "magnetic_order": "none"}, "notes_on_the_results": {"notes": ["The defect is neutral at every Fermi level, with no level found in the gap. No positive state was found to be stable in the gap. No negative state was found to be stable in the gap.", "Counting from the valence-band top, the study from r²SCAN's energies, in the same gap, has no level in the gap.", "At a charge of 0, it has 4 Ga at 2.36 to 2.39 Å, where As had 4 Ga at 2.42 to 2.45 Å.", "The remaining notes are on the crystal's structure and ground state.", "Another structure of this formula, one from Alexandria in space group I-42d, lies 6 meV per atom below the crystal."]}, "run_times": {"this_property": ["Our DFT code, r²SCAN single point (4 atoms, 108 k-points): 2 s on 4 vCPUs (AMD EPYC 9R45).", "Our DFT code, HSE06 single point with band energies (4 atoms, 196 k-points, bands at 1 k-point): 16 s on 16 vCPUs (AMD EPYC).", "Our DFT code, r²SCAN single point with band energies (4 atoms, 256 k-points, bands at 4 k-points): 5 s on 4 vCPUs (Intel Xeon 6975P-C).", "Our DFT code, r²SCAN DFPT Γ-point phonons, permittivity and Born charges with their ground state (4 atoms, 256 k-points, 864-point k-mesh for the density and further k-points of its own for the field's response): 1.8 min on 4 vCPUs (AMD EPYC).", "pydefect, finite-size charge corrections, 14 runs: 2 to 3 s each on 4 vCPUs, summing to 35 s.", "Its runs, timed or not, include those on the perfect crystal, and the semilocal search for the defect's structures."]}}